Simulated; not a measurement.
{"formula": "Au2SnS3", "space_group": "Cmc2_1", "property": "band gap under pressure", "method": {"name": "r²SCAN+rVV10, from cells of slightly less and more volume with the shape and atoms relaxed, at 0 K", "program": "dft", "known_error": "In our tests of r²SCAN on nine mostly stiff crystals without moments, the gap's dE/d ln V was on average 1.0 eV from the measured one and its dE/dP 7 meV per GPa, though a soft crystal's error per GPa can be many times that."}, "notes": ["Its molecules, chains or layers are only weakly bound to one another, so the modulus, and any slope per GPa, is rough.", "The slopes leave out spin–orbit coupling, which can change them.", "The remaining notes are on the crystal's structure and ground state.", "The gap in r²SCAN+rVV10 is typically 20 to 30% too narrow, by our tests."], "caution": "The crystal's structure or ground state is in some doubt; see the notes after the results.", "structure": {"cell": {"a": 11.494, "b": 8.135, "c": 6.391}, "sites": [["Au", "8b", 0.1495, 0.0057, 0], ["Sn", "4a", 0, 0.3532, 0.3381], ["S", "4a", 0, 0.3658, 0.7202], ["S", "8b", 0.1757, 0.2013, 0.2564]], "relaxed_in": "r²SCAN+rVV10", "starting_structure": "a calculated one from the Alexandria database"}, "values": {"gap_slope_with_pressure_meV_per_GPa": -66.1, "gap_slope_with_log_volume_eV": 1.33, "least_direct_gap_slope_with_log_volume_eV": 1.25, "hydrostatic_bulk_modulus_GPa": 20.2}, "ground_state": {"method": "r²SCAN+rVV10", "program": "dft", "energy_above_hull_meV_per_atom": 94, "band_gap_eV": 1.39, "band_gap_with_spin_orbit_eV": 1.32, "magnetic_order": "none"}, "notes_on_the_results": {"notes": ["With 2% less and more volume (steps of 0.02 in ln V), and the shape and atoms relaxed, the pressure changes by +0.44 and −0.37 GPa, which is a bulk modulus of 20.2 GPa. Each 1% of volume changes a by 0.81%, b by 0.01% and c by 0.18%.", "The r²SCAN+rVV10 gap changes by −27 meV when squeezed and by +27 meV when stretched, so dE/d ln V is 1.33 eV and dE/dP is −66.1 meV per GPa.", "The least direct gap changes by −25 meV when squeezed and by +25 meV when stretched, so its dE/d ln V is 1.25 eV and its dE/dP is −61.8 meV per GPa.", "The remaining notes are on the crystal's structure and ground state.", "The crystal's relaxation moved far from the starting structure.", "Learned potentials relaxed some other structures of this formula and put them higher, and DFT didn't calculate them, so one may still be lower."]}, "run_times": {"this_property": ["r²SCAN+rVV10 relaxation in a fixed cell, 8 runs (12 atoms, 144 k-points): from 10 s (1 step) to 43 s (4 steps) on 16 vCPUs, summing to 2.8 min.", "r²SCAN+rVV10 single point with band energies, 3 runs (12 atoms, 36 k-points, bands at 42 k-points): 6 to 14 s each on 16 vCPUs, summing to 29 s.", "Together these used 53 vCPU-minutes."]}}